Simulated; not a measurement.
{"what": "Modifying a surface, as before an etch: added HF, on diamond(111), with one H on each top C atom", "coverage": "3 HF molecules in the cell, which is 3.4 per nm², or 3/16 for each (1×1) cell of the unreconstructed face", "series": "The coverage changes, through 1, 2, 3, 4 and 6 in the cell.", "method": "Plane-wave PAW DFT in our DFT code, with a smooth cutoff centred on 570 eV, a Γ-centred 3×3 mesh, a dipole correction, and Gaussian smearing of 0.02 eV, extrapolated to zero. Slabs and gases were relaxed in r²SCAN+rVV10. RPBE, rev-vdW-DF2 and HSE06 are single points on the r²SCAN+rVV10 structures and lattice, and of those only rev-vdW-DF2 has dispersion. The cell keeps the untreated lattice, so a modified layer can be strained. Energies have no zero-point, thermal or spin–orbit terms, and none is a barrier. Each slab's energy had a search for lower electronic states, spin-polarised ones included (a lighter one in HSE06). Each gas is the lowest of a few shapes, in each functional's own lowest spin, which needn't be the measured ground state.", "starting_surface": "C₉₆H₃₂, over 87.7 Å². The slab was cut from the bulk crystal, with 3 bilayers and an H-capped back. The lowest bilayer and its H are held.", "search": "Basin hopping with short anneals, on the learned potentials PET-MAD-XS and PET-MAD-S (1.6), which have no spin, tried 4,995 structures, with the added atoms on the surface, in its bonds and beneath it. From the lowest, 400 more were tried on another learned potential. The lowest structures at a neighbouring coverage (after a further search), with other added elements and at a lower coverage (with whole molecules added) were also tried here, first on a learned potential. The structure shown was missed by this coverage's own search, and found by a further search from a neighbouring coverage's lowest. The surface's own atoms could move, but none was added or lost. A structure didn't count if a molecule had come off (but for a hydride that hydrogen bonds hold), if two like added atoms had bonded, if one lay among the held atoms, or if it stood over 6 Å above the starting top. DFT calculated 25 of them and relaxed 16, with PET-MAD-S choosing the optimiser's steps. The lowest in this cell needn't be the real surface's form, nor one that it can reach.", "known_errors": "This kind's check against measurements passed for structures, and missed for energies and levels. In r²SCAN+rVV10, 25 bond lengths of adatoms on metals, Si and Ge were off by a mean 1.3% (0.03 Å), and the commonest site was right in all 30 layers, though for I on Ni(100) the lowest structure was a rebuilt one, and not the measured overlayer. It overbound H, O, Cl and I on metals by a mean 12% of the bond to the free atom (0.41 eV in 14 cases, against a mark of 8%), and by 28% in the four with a halogen. On those 14, rev-vdW-DF2 erred by 12% and RPBE by 5%. They take the lowest calculated coverage, which can be below the measured one. In r²SCAN+rVV10, eight changes of a work function, ionisation energy or electron affinity were off by a mean 38% (0.51 eV, against a mark of 25%), and 11 of 12 measured signs were right. The largest error was 87% (2.6 eV), for O on diamond, where the search found a rebuilt layer that the real surface needn't have. No binding energy was checked on a semiconductor. Against nine measured enthalpies of reactions among main-group gases, the bare electronic energies were off by a mean 2% (0.16 eV) in r²SCAN+rVV10, 8% in RPBE, 5% in rev-vdW-DF2 and 2% in HSE06. Against four of tungsten's fluorides, which also lack spin–orbit coupling, r²SCAN+rVV10 overbound by a mean 7% (0.9 eV). Removal energies haven't been checked against measurements, and aren't etch rates. They can jump by several eV between coverages, with how well the hole heals. Of about 1,600 whose remaining atoms another calculation also reached, a fifth were over 10% lower with the rest in its lowest known form. RPBE's removal energies can be far below the others'. In one test each on Si, TiN and HfO₂, relaxing the slabs in RPBE at its own volume raised them by 1, 5 and 19% (up to 0.65 eV), which closed under a fifth of that difference. A second search, twice as hard and from another seed, ended over 0.05 eV a cell above or below the first in 3 of 78 plain overlayers, and in 33 of 76 rebuilt layers. Those 33 differed by a median 3% of the mean reaction energy (0.04 eV), and four by over 10%. On the same structures and one k-point, VASP differed from our DFT code by a mean 0.7% in both 173 reaction energies (0.01 eV) and 100 removal energies (0.03 eV). Lower structures can still have been missed. A rebuilt layer's shift of levels depends on the structure that its search ended in, which all the methods share. In 76 such layers a second search moved it by a mean 22% (0.24 eV) in r²SCAN+rVV10, and by up to 2 eV, with a change of sign. It moved 78 plain overlayers' shifts by a mean 4%, and seven of those by 0.05 to 0.5 eV.", "lowest_structure_in_r²SCAN+rVV10": "Back bonds broken in the cell: 1. Added atoms that lie beneath a neighbour, other than H on N, O or a halogen: 0. Still whole: 2 of the 3 HF. A whole HF that only dispersion holds didn't count, and would probably be lower.", "reaction_energies_eV (negative is downhill)": [{"reaction": "HF(g) → HF(surface, split or whole)", "mean_from_the_starting_surface": {"r²SCAN+rVV10": 0.57, "RPBE": 0.85, "rev-vdW-DF2": 0.62, "HSE06": 0.78}, "methods_on_its_sign": "they agree", "mean_from_2_to_3_in_the_cell": {"r²SCAN+rVV10": -0.49, "RPBE": -0.24, "rev-vdW-DF2": -0.45, "HSE06": -0.35}}], "taking_off_an_atom": {"about": "The energy to take one atom of the surface into the gas, alone or with ligands from within 5 Å. PET-MAD-S ranked up to 12 unlike atoms that have enough within that reach, mostly with only their own and the nearest others, and DFT relaxed what the easiest of those left behind. That had no further search, so each value is an upper bound on its reaction's energy in this cell. A lone atom was taken from a modified site. Bonds and moves are net changes, since a like atom can drop into the hole. Only these products were tried.", "from_the_starting_surface": [{"leaves_as": "CH(g)", "its_unpaired_electrons_in_r²SCAN+rVV10": 1, "energy_eV": {"r²SCAN+rVV10": 11.48, "RPBE": 10.68, "rev-vdW-DF2": 11.51, "HSE06": 11.79}, "methods_on_the_sign": "they agree", "bonds_cut": {"C–C": 3}, "its_ligands": "It had 1 of its 1 ligand already.", "atoms_tried": 2, "largest_move_of_the_rest_Å": 0.11}], "gave_no_value": ["CF", "CF₂"]}, "the_modified_layer": {"about": "All in r²SCAN+rVV10, as means over each group. For the surface's own atoms, two numbers are the values before and after the modification. Bonds are judged by distance. A back bond joins two of the starting surface's atoms, other than H and terminal groups, and counts as broken once it's 25% longer or another atom has gone into it. ICOHP (more negative for a stronger covalent bond, and not a bond energy) and the bond order ICOBI come from our DFT code's own, still provisional projection, and compare only between bonds of the same elements. Bader's charges are left out where their basins are in doubt. Löwdin's depend on the projection, and show only trends.", "added_atoms": [{"atoms": "2 F, bonded to 1 H", "height_over_those_Å": 0.18, "Bader_charge_e": -0.78, "Löwdin_charge_e": -0.47, "F–H": {"length_Å": 0.95, "ICOHP_eV": -9.11, "ICOBI": 0.63}}, {"atoms": "1 F, bonded to 1 C", "height_over_those_Å": 1.53, "Bader_charge_e": -0.66, "Löwdin_charge_e": -0.34, "F–C": {"length_Å": 1.527, "ICOHP_eV": -7.78, "ICOBI": 0.68}}, {"atoms": "2 H, bonded to 1 F", "height_over_those_Å": -0.18, "Bader_charge_e": 0.75, "Löwdin_charge_e": 0.48, "H–F": {"length_Å": 0.95, "ICOHP_eV": -9.11, "ICOBI": 0.63}}, {"atoms": "1 H, bonded to 1 C", "height_over_those_Å": 1.05, "Bader_charge_e": -0.04, "Löwdin_charge_e": 0.16, "H–C": {"length_Å": 1.047, "ICOHP_eV": -10.22, "ICOBI": 0.83}}], "lowest_and_highest_added_atom_over_the_starting_top_Å": [-2.21, 2.32], "mean_distance_to_the_nearest_like_added_atom_Å": {"H": 2.83, "F": 2.5}, "the_surface's_atoms": [{"atoms": "1 C, bonded to 1 F of the added atoms", "rise_Å": 1.0, "Bader_charge_e": [0.02, 0.3], "change_of_Löwdin_charge_e": 0.23, "back_bonds_an_atom": {"before": 4.0, "kept": 3.0, "broken": 1.0}, "kept_back_bonds": {"to": "C", "length_Å": [1.532, 1.573], "ICOHP_eV": [-10.78, -10.5], "ICOBI": [0.967, 0.968]}}, {"atoms": "1 C, bonded to 1 H of the added atoms", "rise_Å": -0.12, "Bader_charge_e": [0.0, 0.03], "change_of_Löwdin_charge_e": -0.12, "back_bonds_an_atom": {"before": 4.0, "kept": 3.0, "broken": 1.0}, "kept_back_bonds": {"to": "C", "length_Å": [1.54, 1.511], "ICOHP_eV": [-10.67, -11.14], "ICOBI": [0.948, 0.959]}}], "broken_back_bonds_in_the_cell": 1, "held_by_hydrogen_bonds_alone": {"HF": 2}}, "levels_eV": {"about": "The edges are the highest filled and lowest empty levels on the mesh, from the vacuum over the top face. The whole slab's are often states of its untreated back, so the upper half's take only levels with a third or more of their weight above about the starting slab's middle, and can jump by 1 eV or more as a level crosses that share. They are a thin slab's, which may be surface states, and aren't the bulk's ionisation energy or electron affinity.", "edges": {"r²SCAN+rVV10": {"before": {"whole_slab": [-3.81, -0.7], "upper_half": [-3.81, -0.7]}, "after": {"whole_slab": [-4.82, -1.59], "upper_half": [-4.83, -0.96]}}, "HSE06": {"before": {"whole_slab": [-4.24, -0.72], "upper_half": [-4.24, -0.72]}, "after": {"whole_slab": [-5.29, -1.65], "upper_half": [-5.29, -0.96]}}}, "rise_of_the_vacuum_level_over_the_held_atoms'_potential": {"r²SCAN+rVV10": 0.98, "RPBE": 0.96, "rev-vdW-DF2": 0.94, "HSE06": 1.01}}, "other_structures": {"others_that_r²SCAN+rVV10_relaxed_to_within_0.01_to_0.2_eV_a_cell": 2, "some_with_other_sites_or_bonds (which needn't be the next lowest)": [{"r²SCAN+rVV10_energy_above_this_one_eV_a_cell": 2.49, "added_atoms": "3 H bonded to 1 C; 2 F bonded to 1 C; 1 F bonded to 1 H. Broken bonds of the surface's own: 3."}]}, "structure": {"about": "Relaxed in r²SCAN+rVV10, in Cartesian Å, and without its 32 deepest atoms.", "cell": [[10.062, 0.0, 0.0], [-5.031, 8.714, 0.0], [0.0, 0.0, 26.0]], "added": ["F -4.35 8.55 11.12", "H 0.93 1.44 11.08", "F 1.04 2.36 10.92", "H 4.94 8.32 10.60", "F 3.75 7.98 9.74", "H 3.77 7.99 6.59"], "others": ["H 8.81 1.23 8.92", "H 2.08 7.01 8.92", "H 5.47 7.00 8.92", "H 6.26 0.74 8.83", "H 3.77 5.06 8.83", "H 1.29 0.75 8.82", "H -1.26 5.08 8.81", "H 5.03 2.91 8.81", "H 2.50 2.90 8.81", "H 3.77 0.72 8.81", "H -2.49 7.27 8.80", "H 1.25 5.05 8.80", "H 7.53 2.93 8.80", "H 6.30 5.06 8.80", "H -0.03 7.27 8.80", "H 0.02 2.93 8.80", "C 3.77 7.99 8.21", "C 8.81 0.82 7.91", "C 5.11 7.22 7.91", "C 2.44 7.22 7.91", "C 6.28 0.73 7.72", "C 3.77 5.07 7.72", "C 1.27 0.73 7.72", "C -1.26 5.08 7.70", "C 2.51 2.90 7.70", "C 0.01 2.91 7.70", "C 5.03 2.90 7.70", "C 3.77 0.73 7.70", "C 1.26 5.07 7.70", "C -2.51 7.26 7.70", "C 7.54 2.91 7.70", "C -0.01 7.26 7.70", "C 6.29 5.07 7.70", "C 7.55 1.44 7.25", "C 2.53 5.81 7.25", "C 5.02 5.81 7.25", "C 1.27 7.99 7.25", "C -3.78 7.99 7.24", "C 0.00 1.44 7.24", "C 5.03 1.45 7.22", "C 3.77 3.63 7.22", "C -2.52 5.81 7.22", "C 0.00 5.81 7.22", "C 2.52 1.45 7.22", "C -1.26 3.63 7.21", "C 6.29 3.63 7.21", "C -1.26 7.99 7.21", "C 1.26 3.63 7.21", "C 7.56 1.44 5.68", "C -0.01 1.44 5.68", "C 2.52 5.82 5.68", "C 1.27 7.98 5.68", "C 5.03 5.82 5.68", "C -3.79 7.98 5.68", "C 3.77 3.63 5.67", "C 5.03 1.45 5.67", "C 2.51 1.45 5.67", "C 0.00 5.81 5.67", "C -2.52 5.81 5.67", "C -1.26 3.63 5.67", "C -1.26 7.99 5.67", "C 1.26 3.63 5.67", "C 6.29 3.63 5.67", "C 3.77 7.99 5.55", "C 1.26 6.54 5.16", "C 8.80 2.18 5.16", "C 6.29 6.54 5.16", "C 6.29 2.18 5.16", "C 0.00 8.71 5.16", "C 5.03 4.36 5.16", "C 2.52 4.36 5.16", "C -2.52 8.71 5.16", "C 1.25 2.18 5.16", "C 3.77 2.18 5.16", "C -1.26 6.54 5.16", "C 7.55 4.36 5.16", "C 0.00 4.36 5.16", "C 7.54 0.00 5.14", "C 3.77 6.53 5.14", "C 0.00 0.00 5.14", "C -1.26 6.54 3.61", "C 2.52 0.00 3.61", "C 1.26 2.18 3.61", "C 0.00 4.36 3.61", "C 1.26 6.54 3.61", "C 5.03 0.00 3.61", "C 3.77 2.18 3.61", "C 2.52 4.36 3.61", "C 3.77 6.54 3.61", "C 7.55 0.00 3.61", "C 6.29 2.18 3.61", "C 5.03 4.36 3.61", "C 6.29 6.54 3.61", "C 0.00 0.00 3.61", "C -1.26 2.18 3.61", "C -2.52 4.36 3.61"]}, "beyond_DFT": {"method": "The RPA is exact exchange and the random-phase approximation's correlation on PBEsol's orbitals, in our DFT code, as single points without spin on the r²SCAN+rVV10 structures, and rSE adds renormalised single excitations. The slabs have one shifted k-point, or 2×2 where that needed a large correction, and 10 Å or more of vacuum, and the response a cutoff of 200 eV, with our DFT code's own corrections for the mesh and that cutoff. A 2×2 mesh moved three such energies by at most 2%, and six with large corrections by 1 to 22% (about 0.02 eV at most). 400 eV moved three on Si(100) by about 1%. These values haven't been checked against measurements.", "k_mesh": "1×1", "reaction": "HF(g) → HF(surface, split or whole)", "mean_from_the_starting_surface_eV": {"RPA": 0.73, "RPA+rSE": 0.55}}, "run_times": ["r²SCAN+rVV10 relaxation of the starting surface in our DFT code, with other functionals' single points (128 atoms): 671 s on 16 vCPUs (AMD EPYC 9755).", "r²SCAN+rVV10 relaxations of a gas in our DFT code, with other functionals' single points, 2 runs (2 atoms): 1,543 to 1,851 s each on 8 vCPUs (AMD EPYC).", "relaxations with the treatment undone, on the learned potential PET-MAD-S (1.6): 40 s on 16 vCPUs (AMD EPYC 9755).", "r²SCAN+rVV10 relaxations of the surfaces that products leave behind, in our DFT code, with other functionals' single points, 2 runs (126 to 132 atoms): 2,090 to 3,069 s each on 16 vCPUs (Intel Xeon 6975P-C).", "HSE06 single points in our DFT code, from r²SCAN+rVV10's states, 2 runs (128 to 134 atoms): 39 to 67 s each on one H100.", "a look for atoms to remove, on the learned potential PET-MAD-S (1.6), 2 runs: 130 to 188 s each on 16 vCPUs (AMD EPYC 9755).", "basin hopping on the learned potentials PET-MAD-XS and PET-MAD-S (1.6), 4 runs (134 atoms): 1,922 to 3,184 s each on 16 vCPUs (AMD EPYC).", "random changes to structures, with no calculation, 2 runs: 16 to 18 s each on 4 vCPUs (AMD EPYC).", "relaxations with a learned potential, and not DFT, 5 runs (134 atoms): 2 to 28 s each on one shared H100.", "r²SCAN+rVV10 relaxations of a coverage's candidates in our DFT code, with other functionals' single points, 3 runs (134 atoms): 721 to 2,397 s each on 16 vCPUs (AMD EPYC 9755, Intel Xeon 6975P-C).", "the RPA on PBEsol's orbitals, in our DFT code, 2 runs (128 to 134 atoms): 27 to 31 s each on one H100.", "the RPA on PBEsol's orbitals, in our DFT code (2 atoms): 10 s on one H200."]}